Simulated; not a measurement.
{"formula": "K4BeP2", "space_group": "R-3m", "property": "point defect", "of": {"defect": "O on P's site"}, "method": {"name": "r²SCAN+rVV10 supercell at one k-point, searched from several starting structures in PBEsol, corrected for its size, and set against HSE06's band edges", "program": "VASP 6.6.1, with our DFT code for the band edges and the permittivity, and pydefect 0.10.1 for the correction"}, "notes": ["Charges from +1 to −1 were calculated, in a supercell of 56 atoms whose images lie 11.1 Å apart. There, at one mean-value k-point, away from Γ, VASP relaxed 13 defect structures with PBEsol, and then, with r²SCAN+rVV10, the best at each charge that the defect held. A relaxation stops, often at its first step in the second functional, once it is predicted to gain under 4 meV more in the first or 8 meV in the second, and that gain is counted. One that runs out of steps may have up to 50 meV left. The size correction (after Kumagai and Oba) uses a static permittivity of 6.4 to 10.0 by axis.", "O₂ is taken as no richer than at 1000 K and 1 bar, and all else is at 0 K.", "Only the nearest neighbours are listed, so longer bonds may be left out.", "The remaining notes are on the crystal's structure and ground state.", "The gap in r²SCAN+rVV10 is typically 20 to 30% too narrow, by our tests."], "caution": "Some of these results are doubtful; see the notes after them.", "structure": {"cell": {"a": 5.529, "c": 25.056}, "sites": [["K", "6c", 0, 0, 0.2085], ["K", "6c", 0, 0, 0.3761], ["Be", "3a", 0, 0, 0], ["P", "6c", 0, 0, 0.0791]], "relaxed_in": "r²SCAN+rVV10", "starting_structure": "a measured one from the Crystallography Open Database"}, "values": {"host_band_gap_eV": 1.89, "stable_charges": [1, 0], "transition_levels": [{"charges": "+1/0", "above_valence_band_eV": 1.52, "below_conduction_band_eV": 0.36}], "formation_energy_with_fermi_level_at_valence_band_top_eV": {"+1": 0.24, "0": 1.76, "-1": 3.95}, "formation_energy_with_fermi_level_in_mid_gap_eV": 1.18, "growth_for_these_energies": {"favours_the_defect": "most", "chemical_potentials_from_elements_at_0_K_eV": {"O": -5.33, "P": -1.44}, "in_equilibrium_with": ["elemental K", "solid K₃P from the Materials Project", "solid BeO from the Materials Project"]}, "unpaired_electrons": {"+1": 0, "0": 1}, "capture_of_a_carrier": {"charge_before": 0, "captures": "hole", "zero_phonon_line_eV": 1.53, "relaxation_energy_eV": 0.64, "mean_phonon_energy_meV": null, "huang_rhys_factor": null, "classical_barrier_to_nonradiative_capture_eV": null, "emission_peak_if_radiative_eV": 0.89, "emission_width_at_300_K_eV": 0.44}}, "ground_state": {"method": "r²SCAN+rVV10", "program": "our DFT code", "energy_above_hull_meV_per_atom": 0, "magnetic_order": "none"}, "notes_on_the_results": {"notes": ["Aligned by the mean electrostatic potential, HSE06's valence-band top lies 0.25 eV below r²SCAN+rVV10's, and its conduction-band bottom 0.12 eV above r²SCAN+rVV10's, whose gap is 1.51 eV with the supercell's settings. Unless it is said below, a deep level stays put while those edges move, so its depth changes by that edge's shift.", "No negative state was found to be stable in the gap (though the crossing (0/−1) lies only 0.30 eV inside the conduction band).", "At a charge of +1, it has 1 Be at 1.43 Å, where P had 1 Be at 1.98 Å, and lies 0.7 Å off the site, and one Be atom has moved 1.1 Å towards the defect's site. At a charge of 0, with one unpaired electron and 61% of the atoms' spin on four K and one O, it has 1 Be at 1.42 Å, where P had 1 Be at 1.98 Å, and lies 1.9 Å off the site.", "At a charge of 0 the defect can capture a hole from the valence-band top, which frees 1.53 eV. The atoms then rearrange, by 12.0 amu^½ Å in mass-weighted distance, and give 0.64 eV to phonons, so the emission peaks at 0.89 eV. Of that relaxation, 0.18 eV is the correction for the cell's size, mostly for the ions' polarisation beyond it. The motion and its forces are only those within the cell. An atom moves by 1.5 Å or more, so that distance is too long if a like site lies nearer. By the forces that set off that motion, the phonons' mean energy is 21 meV, and so the Huang–Rhys factor is 30. That makes the band 0.27 eV wide at half its height in the cold, and 0.44 eV at 300 K. The two states' parabolas cross 0.31 eV up, which is the classical barrier to capture without light. Any error in HSE06's gap passes into these energies. One pair of parabolas doesn't describe so long a move, so the phonons' energy, the Huang–Rhys factor and the barrier can't be trusted. In our tests in GaN, this method's emission peaks were 0.15 to 0.9 eV too low."], "on_the_method": {"known_error": "Twenty donors' levels were 0.15 eV from measured ones on average, but the seven deeper than 0.1 eV were 0.4 off and the worst 1.4; formation energies were 0.5 eV off for Schottky and Frenkel pairs, nearly all in halides, and a like calculation of neutral oxygen vacancies was 0.8 eV off."}}, "run_times": {"this_property": ["Our DFT code, r²SCAN single point, 2 runs (7 atoms): 3 s (49 k-points) and 6 s (196 k-points) on 4 vCPUs (AMD EPYC).", "Our DFT code, r²SCAN single point with band energies, 2 runs (7 atoms, 49 k-points): 3 s (bands at 9 k-points) and 7 s (bands at 36 k-points) on 4 vCPUs (AMD EPYC).", "Our DFT code, HSE06 single point with band energies (7 atoms, 49 k-points, bands at 1 k-point): 20 s on 16 vCPUs (Intel Xeon).", "Our DFT code, r²SCAN single point with band energies (7 atoms, 108 k-points, bands at 4 k-points): 5 s on 4 vCPUs (Intel Xeon).", "Our DFT code, r²SCAN DFPT Γ-point phonons, permittivity and Born charges with their ground state (7 atoms, 108 k-points, further k-points of its own for the field's response): 24 s on 16 vCPUs (Intel Xeon).", "pydefect, finite-size charge corrections, 13 runs: 2 to 3 s each on 4 vCPUs (AMD EPYC), summing to 29 s.", "Its runs, timed or not, include those on the perfect crystal, and any on an element, but not those behind its hull of competing phases."]}}